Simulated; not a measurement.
{"formula": "Sc2Pt2In3Al", "space_group": "Cm", "property": "electric field gradients and quadrupole couplings", "method": {"name": "r²SCAN", "program": "dft", "known_error": "These runs use's own PAW data, which differ from the ground state's."}, "notes": ["The gradients are for atoms at rest. Vzz is the tensor's principal value of largest size. A coupling is the size of eQVzz/h, for the isotope's tabulated quadrupole moment Q (Stone, IAEA, INDC(NDS)-0833, 2021). A site's number counts its element's sites in the structure's order.", "Spin–orbit coupling is left out, which can move the gradients at and beside Pt and In. In our tests it moved some heavy elements' by next to nothing, and Bi's in Bi₂Se₃ by over half."], "caution": "Some of these results are doubtful; see the notes after them.", "values": {"sites": {"Sc1": {"Vzz_1e21_V_per_m2": -4.18, "asymmetry": 0.75, "isotope": "45Sc", "quadrupole_coupling_size_MHz": 22.2, "highest_NQR_line_MHz": 4.48}, "Sc2": {"Vzz_1e21_V_per_m2": 4.02, "asymmetry": 0.53, "isotope": "45Sc", "quadrupole_coupling_size_MHz": 21.4, "highest_NQR_line_MHz": 4.44}, "Pt1": {"Vzz_1e21_V_per_m2": 10.6, "asymmetry": 0.09, "Vzz_axis": "at 63° to its shortest bond (to Al)"}, "Pt2": {"Vzz_1e21_V_per_m2": 10.9, "asymmetry": 0.52, "Vzz_axis": "along c"}, "In1": {"Vzz_1e21_V_per_m2": 6.46, "asymmetry": 0.26, "isotope": "115In", "quadrupole_coupling_size_MHz": 121, "highest_NQR_line_MHz": 20.0}, "In2": {"Vzz_1e21_V_per_m2": -2.99, "asymmetry": 0.87, "isotope": "115In", "quadrupole_coupling_size_MHz": 55.8, "highest_NQR_line_MHz": 8.71}, "In3": {"Vzz_1e21_V_per_m2": 5.82, "asymmetry": 0.7, "isotope": "115In", "quadrupole_coupling_size_MHz": 109, "highest_NQR_line_MHz": 17.4}, "Al": {"Vzz_1e21_V_per_m2": 2.44, "asymmetry": 0.22, "isotope": "27Al", "quadrupole_coupling_size_MHz": 8.65, "highest_NQR_line_MHz": 2.57}}}, "structure": {"cell": {"a": 10.09, "b": 4.265, "c": 7.341, "beta": 90.92}, "sites": [["Sc", "2a", 0, 0, 0], ["Sc", "2a", 0.1487, 0, 0.531], ["Pt", "2a", 0.274, 0, 0.9828], ["Pt", "2a", 0.8497, 0, 0.5167], ["In", "2a", 0.4287, 0, 0.2983], ["In", "2a", 0.4514, 0, 0.7089], ["In", "2a", 0.7028, 0, 0.2042], ["Al", "2a", 0.7232, 0, 0.8085]], "relaxed_in": "r²SCAN", "starting_structure": "a calculated one from the Open Quantum Materials Database"}, "ground_state": {"method": "r²SCAN", "program": "dft", "energy_above_hull_meV_per_atom": 40, "magnetic_order": "none"}, "notes_on_the_results": {"notes": ["By Löwdin's projections in the DFT code, Pt1's d orbitals hold 9.04 electrons, and dxy + dx²−y² − (dxz + dyz)/2 − dz² is 0.00, with z along the axis of Vzz; Pt2's d orbitals hold 9.05 electrons, and dxy + dx²−y² − (dxz + dyz)/2 − dz² is +0.03, with z along the axis of Vzz. These counts move charge from anions to cations, so they compare only between sites with like neighbours, and to about 0.03 electron. A positive imbalance makes Vzz more positive, but uneven p orbitals, which aren't counted, often outweigh it.", "The gradient at Pt1 and Pt2 is what is left of large parts that cancel.", "At Sc1, Sc2, In1, In2, In3 and Al, a coarser mesh of k-points may change the gradient by up to a quarter, or by 0.04 × 10²¹ V/m² where it is small.", "We haven't compared a gradient at Pt1 and Pt2 with measurement, so the known error doesn't cover it.", "Where the asymmetry is near 1, Vzz's sign and axis say little."]}, "run_times": {"this_property": ["r²SCAN single point with electric field gradients (8 atoms, 2,560 k-points): 84 s on 16 vCPUs (Intel Xeon).", "r²SCAN single point with electric field gradients on a coarser k-mesh as a check (8 atoms, 1,344 k-points): 88 s on 4 vCPUs (Intel Xeon).", "r²SCAN single point (8 atoms, 576 k-points): 22 s on 16 vCPUs (AMD EPYC).", "Together these used 34 vCPU-minutes."]}}